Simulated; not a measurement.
{"material": "amorphous SiO₂/largely crystalline HfO₂ with an oxide layer of 50% Al and 50% Tm", "family": "dipole layers between amorphous silica and largely crystalline hafnia", "design": {"dopant": "Tm", "codopant": "Al", "share": 50}, "added_cations_1e14_per_cm2": {"Al": 3.63, "Tm": 3.63}, "method": "Learned potentials made this structure. NEP89 quenched the two films, and PET-MAD relaxed them, and then, with every mass set to 25 u, melted the middle of the stack at 5000 K, held it at 3200 K for 4.5 ps, cooled it to 1400 K in 9 ps and then to 100 K, and relaxed it. r²SCAN in our DFT code at 500 eV (PAW, Γ point, dipole correction) then relaxed it for up to 12 steps, towards 0.12 eV/Å. Atoms tagged 0 stayed where the potentials put them, and those tagged 2 moved as one body. The undoped stacks' and crystalline oxides' values were calculated beforehand in our DFT code, with the same PAW files. A threshold shift is the vacuum step of a blank, which is the same stack with a layer of HfO₂, less this stack's. The learned potential is poor for open 4f shells, so it melted Lu in place of Tm, and only the DFT relaxation tells the two apart. There Tm is trivalent, with its 4f electrons held in the core, so their levels are left out of the gap.", "check_against_measurements": "This method missed its check: for six elements, differences between mean shifts were 0.32 V off, where 0.25 was allowed and predicting no change gives 0.44. That supports a large change's direction, and not its size. The other quantities are unchecked. Measured with Al alone, in other stacks: +40 mV for each 10¹⁴/cm² (Suarez-Segovia et al., IEEE Electron Device Letters), and +0.12 V for 0.56 nm of its oxide (Zheng et al., IEEE Transactions on Electron Devices, 2022). No measured shift was compared for Tm.", "limits": "There is no silicon channel, gate metal or fixed charge, and the layer was put at the interface by hand. The potentials have no explicit long-range electrostatics. PET-MAD's energies favour large dipoles more than r²SCAN's do, so it probably exaggerates differences between layers. The slab's free faces can set its gap. The melt's height is fixed by an assumed volume for each oxide, which the added thickness mostly repeats.", "note": "This is one small glass. Its step scatters from glass to glass by 0.6 to 1.2 V, depending on the layer, so only the mean of many is a prediction. A state's shares are as our DFT code divides it among the atoms, and another division would give other shares.", "caution": "Some of these results are doubtful; see the notes after them.", "zero_of_the_shifts": "The blank only adds HfO₂ to HfO₂, which should shift nothing, yet its vacuum step lies 0.26 ± 0.05 V from that of the stack with no layer, for an unknown cause. So the zero of these shifts is unsure by about that much, and those from the blank were mostly more negative than the measured ones. This layer's mean shift is negative from the blank and positive from the stack with no layer, so the calculation doesn't show which way it moves a threshold.", "threshold_shift_of_all_cells_V": {"mean": -0.088, "standard_error": 0.086, "cells": 127, "mean_from_the_stack_with_no_layer": 0.173}, "r2SCAN": {"vacuum_step_hafnia_less_silica_eV": -0.453, "slab_gap_eV": 4.011, "highest_filled_state_shares": {"O": 0.95, "Si": 0.0, "Hf": 0.05, "Al": 0.0, "Tm": 0.0}, "lowest_empty_state_shares": {"O": 0.61, "Si": 0.08, "Hf": 0.26, "Al": 0.03, "Tm": 0.03}, "threshold_shift_V": -0.916, "largest_force_left_eV_per_angstrom": 0.069, "dopants": {"Al": {"effective_coordination_number": 4.06, "oxygen_bond_angstrom": 1.778, "share_of_its_oxygens_on_Si": 0.38, "share_of_its_oxygens_on_Hf": 0.69}, "Tm": {"effective_coordination_number": 5.22, "oxygen_bond_angstrom": 2.238, "share_of_its_oxygens_on_Si": 0.58, "share_of_its_oxygens_on_Hf": 0.37}}, "Si_O_Si_bridges": 41, "oxygens_on_one_Si": 14, "O_O_bonds": 0}, "structure_from_the_learned_potentials": {"cell_angstrom": [10.5, 10.5, 29.0], "elements": "O O Si O O O O Si Si O O Si O O O Si O O Si Si Si O O Si O O O Si O O Si Si O O O O O Si Si O O O Si Si O O Si O O Si O O O O O O O O O Si O Si Si O O O O Si Si O O Si Hf O O O Hf Hf O O O Hf O Hf O Hf Hf O O Hf Hf O O O O Hf O O O O Hf Hf O Hf Hf O O O O O O O O O Hf Hf Hf Hf O O O O O Hf O O Hf O O O O Hf O O O Hf Hf O O O Hf O O O Al Tm O Tm Al Al O Al O O O O Tm Tm O O O O O O", "tags": "10001011101011000110110111110011001110110101000100010101111001010000100011221212111121222222212221121212211211221112122212211111111212221122122111111111111111111111", "positions_angstrom": [[9.819, 3.13, 9.683], [0.514, 7.755, 8.113], [7.578, 5.099, 6.152], [5.448, 2.96, 7.506], [0.845, 2.153, 13.839], [6.96, 9.418, 5.934], [1.441, 8.504, 11.428], [8.956, 4.362, 10.236], [2.604, 0.575, 9.514], [1.35, 4.02, 5.567], [1.575, 10.353, 13.267], [0.034, 3.964, 6.552], [1.272, 1.472, 9.537], [3.699, 8.753, 12.821], [3.249, 5.728, 5.797], [6.077, 6.374, 8.405], [7.47, 6.648, 5.578], [9.447, 5.842, 9.606], [10.21, 1.588, 9.985], [3.808, 7.034, 6.562], [5.855, 3.939, 10.803], [7.36, 4.059, 10.183], [5.039, 7.69, 5.733], [6.538, 1.13, 11.716], [10.114, 6.738, 12.05], [10.297, 1.066, 11.552], [6.626, 0.845, 13.299], [3.919, 3.892, 16.57], [6.71, 7.757, 7.838], [0.316, 5.029, 7.743], [7.201, 10.439, 9.733], [2.474, 9.557, 12.121], [4.504, 6.445, 7.936], [2.979, 3.756, 7.638], [5.913, 10.372, 10.84], [2.967, 0.128, 11.033], [9.335, 4.304, 11.816], [4.164, 3.02, 8.463], [9.321, 5.505, 12.888], [9.563, 0.119, 14.002], [4.05, 3.232, 5.315], [1.483, 6.233, 10.071], [5.555, 2.891, 5.899], [0.235, 0.856, 13.095], [9.461, 0.794, 8.746], [3.743, 1.508, 8.871], [9.966, 0.881, 7.216], [8.119, 9.156, 9.794], [0.534, 10.145, 6.903], [2.902, 4.169, 6.047], [2.411, 9.718, 8.643], [6.34, 6.516, 9.972], [6.595, 4.036, 5.387], [7.825, 1.214, 10.67], [0.008, 2.388, 6.939], [7.594, 8.654, 12.765], [5.487, 5.054, 11.891], [5.722, 2.53, 11.642], [2.248, 6.294, 12.608], [0.559, 6.25, 8.754], [9.084, 4.483, 5.986], [6.175, 5.48, 13.295], [1.488, 8.949, 7.557], [4.656, 3.91, 9.719], [8.576, 0.774, 6.406], [6.12, 1.372, 5.724], [6.996, 5.216, 7.687], [7.029, 0.372, 6.66], [1.208, 6.897, 11.562], [2.605, 8.134, 6.671], [6.599, 0.377, 8.285], [6.583, 7.89, 6.214], [1.667, 2.249, 18.52], [9.155, 2.575, 15.532], [6.573, 5.523, 23.677], [1.654, 0.275, 21.871], [8.44, 0.776, 15.904], [2.765, 9.022, 22.153], [7.625, 9.427, 15.355], [9.431, 3.774, 21.673], [8.006, 3.374, 17.984], [1.996, 5.489, 18.145], [8.097, 8.94, 20.036], [9.201, 3.615, 19.468], [4.131, 2.025, 23.642], [1.679, 9.103, 18.312], [0.179, 0.272, 23.258], [4.184, 0.276, 21.677], [9.38, 2.025, 23.633], [2.768, 2.025, 22.162], [8.015, 5.522, 22.149], [9.378, 5.528, 23.629], [6.575, 9.018, 23.678], [2.852, 1.838, 20.069], [1.322, 2.023, 23.685], [5.43, 0.27, 23.262], [4.182, 3.772, 21.678], [2.998, 9.05, 19.975], [1.236, 9.297, 16.355], [6.9, 3.771, 21.87], [4.314, 7.48, 19.521], [5.428, 7.27, 23.256], [4.301, 0.405, 14.664], [5.429, 3.771, 23.263], [8.017, 2.022, 22.155], [8.637, 5.556, 19.915], [3.004, 5.901, 19.847], [1.651, 3.773, 21.872], [0.555, 7.134, 18.058], [3.68, 5.487, 16.54], [9.429, 7.272, 21.666], [6.901, 0.272, 21.868], [8.248, 7.534, 17.73], [5.422, 9.291, 18.986], [0.306, 3.496, 15.278], [0.176, 3.773, 23.261], [6.708, 8.682, 17.442], [2.765, 5.525, 22.156], [1.321, 5.526, 23.679], [9.433, 0.277, 21.671], [0.649, 4.147, 18.864], [4.179, 7.27, 21.672], [6.574, 2.019, 23.682], [4.292, 0.458, 19.53], [8.114, 1.966, 20.129], [3.028, 3.658, 17.924], [9.041, 0.245, 19.58], [6.668, 1.465, 16.188], [3.022, 7.586, 17.813], [8.263, 10.463, 17.722], [5.582, 1.65, 18.816], [0.176, 7.272, 23.253], [0.046, 9.293, 19.376], [1.648, 7.273, 21.861], [4.131, 9.021, 23.628], [8.015, 9.022, 22.148], [0.86, 7.313, 15.788], [1.017, 5.274, 16.271], [6.899, 7.272, 21.86], [1.323, 9.02, 23.678], [9.31, 7.404, 19.366], [9.38, 9.024, 23.623], [4.13, 5.526, 23.633], [1.16, 2.106, 16.564], [8.747, 8.952, 14.026], [5.701, 9.364, 13.993], [10.042, 5.043, 14.196], [2.418, 0.679, 15.477], [6.512, 2.561, 17.664], [3.491, 7.104, 13.515], [2.803, 7.392, 15.112], [4.219, 7.168, 16.495], [3.419, 2.952, 15.344], [9.963, 7.842, 14.592], [2.759, 0.386, 17.935], [6.245, 4.229, 14.238], [7.9, 7.512, 10.945], [5.462, 2.31, 14.631], [5.455, 3.581, 16.754], [5.488, 6.976, 17.973], [5.213, 6.739, 13.754], [10.387, 1.687, 19.125], [5.306, 8.452, 15.95], [7.745, 6.016, 12.927]]}, "structure_after_r2SCAN": {"cell_angstrom": [10.5, 10.5, 29.0], "elements": "O O Si O O O O Si Si O O Si O O O Si O O Si Si Si O O Si O O O Si O O Si Si O O O O O Si Si O O O Si Si O O Si O O Si O O O O O O O O O Si O Si Si O O O O Si Si O O Si Hf O O O Hf Hf O O O Hf O Hf O Hf Hf O O Hf Hf O O O O Hf O O O O Hf Hf O Hf Hf O O O O O O O O O Hf Hf Hf Hf O O O O O Hf O O Hf O O O O Hf O O O Hf Hf O O O Hf O O O Al Tm O Tm Al Al O Al O O O O Tm Tm O O O O O O", "tags": "10001011101011000110110111110011001110110101000100010101111001010000100011221212111121222222212221121212211211221112122212211111111212221122122111111111111111111111", "positions_angstrom": [[9.835, 3.149, 9.642], [0.514, 7.755, 8.113], [7.578, 5.099, 6.152], [5.448, 2.96, 7.506], [1.008, 2.16, 13.788], [6.96, 9.418, 5.934], [1.539, 8.493, 11.355], [8.977, 4.374, 10.216], [2.599, 0.583, 9.497], [1.35, 4.02, 5.567], [1.636, 10.328, 13.212], [0.034, 3.964, 6.552], [1.272, 1.48, 9.491], [3.793, 8.786, 12.753], [3.249, 5.728, 5.797], [6.077, 6.374, 8.405], [7.47, 6.648, 5.578], [9.466, 5.862, 9.589], [10.219, 1.608, 9.967], [3.808, 7.034, 6.562], [5.882, 3.97, 10.8], [7.384, 4.076, 10.166], [5.039, 7.69, 5.733], [6.634, 1.185, 11.71], [10.222, 6.739, 12.005], [10.348, 1.106, 11.532], [6.788, 0.911, 13.283], [4.033, 4.026, 16.458], [6.71, 7.757, 7.838], [0.316, 5.029, 7.743], [7.24, 10.472, 9.726], [2.546, 9.557, 12.071], [4.504, 6.445, 7.936], [2.979, 3.756, 7.638], [5.981, 10.423, 10.862], [3.001, 0.164, 11.006], [9.379, 4.316, 11.784], [4.164, 3.02, 8.463], [9.407, 5.528, 12.844], [9.666, 0.174, 13.959], [4.05, 3.232, 5.315], [1.526, 6.206, 10.035], [5.555, 2.891, 5.899], [0.342, 0.888, 13.056], [9.461, 0.794, 8.746], [3.743, 1.508, 8.871], [9.966, 0.881, 7.216], [8.147, 9.184, 9.766], [0.534, 10.145, 6.903], [2.902, 4.169, 6.047], [2.411, 9.718, 8.643], [6.363, 6.519, 9.963], [6.595, 4.036, 5.387], [7.888, 1.263, 10.627], [0.008, 2.388, 6.939], [7.714, 8.717, 12.72], [5.531, 5.088, 11.889], [5.788, 2.568, 11.658], [2.373, 6.305, 12.561], [0.559, 6.25, 8.754], [9.084, 4.483, 5.986], [6.278, 5.545, 13.258], [1.488, 8.949, 7.557], [4.674, 3.903, 9.723], [8.576, 0.774, 6.406], [6.12, 1.372, 5.724], [6.996, 5.216, 7.687], [7.029, 0.372, 6.66], [1.311, 6.889, 11.526], [2.605, 8.134, 6.671], [6.599, 0.377, 8.285], [6.583, 7.89, 6.214], [1.825, 2.371, 18.455], [9.378, 2.637, 15.498], [6.77, 5.666, 23.587], [1.851, 0.418, 21.781], [8.567, 0.87, 15.811], [2.962, 9.165, 22.063], [7.738, 9.49, 15.31], [9.628, 3.916, 21.583], [8.14, 3.54, 17.893], [2.151, 5.606, 18.09], [8.268, 9.077, 19.945], [9.348, 3.759, 19.373], [4.328, 2.168, 23.552], [1.854, 9.229, 18.248], [0.376, 0.414, 23.168], [4.381, 0.419, 21.587], [9.577, 2.168, 23.543], [2.965, 2.168, 22.072], [8.212, 5.665, 22.06], [9.575, 5.67, 23.539], [6.772, 9.161, 23.588], [3.034, 1.966, 19.978], [1.519, 2.166, 23.595], [5.627, 0.412, 23.172], [4.379, 3.915, 21.588], [3.175, 9.181, 19.893], [1.378, 9.406, 16.285], [7.098, 3.913, 21.78], [4.495, 7.607, 19.441], [5.625, 7.413, 23.166], [4.402, 0.504, 14.562], [5.626, 3.914, 23.173], [8.214, 2.165, 22.065], [8.802, 5.7, 19.835], [3.181, 6.029, 19.764], [1.848, 3.916, 21.782], [0.723, 7.257, 17.986], [3.858, 5.621, 16.461], [9.626, 7.414, 21.576], [7.098, 0.414, 21.778], [8.425, 7.664, 17.64], [5.591, 9.411, 18.903], [0.514, 3.566, 15.212], [0.373, 3.916, 23.171], [6.867, 8.789, 17.364], [2.962, 5.667, 22.066], [1.518, 5.668, 23.589], [9.63, 0.419, 21.581], [0.815, 4.274, 18.802], [4.376, 7.413, 21.582], [6.771, 2.162, 23.592], [4.462, 0.584, 19.438], [8.279, 2.107, 20.036], [3.163, 3.78, 17.818], [9.207, 0.39, 19.495], [6.818, 1.587, 16.097], [3.194, 7.72, 17.746], [8.433, 10.591, 17.631], [5.75, 1.765, 18.716], [0.373, 7.415, 23.163], [0.212, 9.427, 19.288], [1.845, 7.416, 21.771], [4.328, 9.164, 23.538], [8.212, 9.164, 22.058], [0.983, 7.416, 15.742], [1.183, 5.382, 16.191], [7.096, 7.415, 21.77], [1.52, 9.162, 23.588], [9.475, 7.548, 19.279], [9.577, 9.166, 23.533], [4.327, 5.668, 23.543], [1.342, 2.194, 16.501], [8.855, 9.005, 13.994], [5.805, 9.438, 13.928], [10.148, 5.06, 14.133], [2.516, 0.726, 15.415], [6.666, 2.694, 17.567], [3.602, 7.147, 13.467], [2.923, 7.492, 15.049], [4.366, 7.295, 16.43], [3.503, 3.143, 15.203], [10.091, 7.908, 14.525], [2.929, 0.497, 17.849], [6.404, 4.306, 14.199], [7.971, 7.524, 10.915], [5.544, 2.4, 14.559], [5.547, 3.626, 16.637], [5.664, 7.097, 17.884], [5.334, 6.817, 13.712], [10.535, 1.826, 19.02], [5.41, 8.602, 15.89], [7.84, 6.072, 12.86]]}, "notes_on_the_results": {"known_limit": "Where our DFT code holds a lanthanide's 4f shell in the core, it uses pslibrary's PAW files with an added f projector. That projector was set by agreement with VASP, so a repeat in VASP isn't wholly independent. "}, "run_times": ["melt and quench of 2 cells with the learned potential PET-MAD, 64 runs (164 atoms): 3,037 to 5,929 s each on 4 vCPUs (AMD EPYC, Intel Xeon).", "r²SCAN relaxation in our DFT code, 127 runs (164 atoms): 94 to 840 s each on 16 vCPUs (AMD EPYC, Intel Xeon).", "HSE06 single point in our DFT code, 4 runs (164 atoms): 530 to 1,198 s each on 16 vCPUs (AMD EPYC, Intel Xeon)."]}